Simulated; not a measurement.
{"material": "amorphous Al₄₇Hf₂₀Zr₁₉Si₁₄ oxide", "nominal_atomic_percent": {"Al": 17.0, "Hf": 7.23, "O": 63.83, "Si": 5.06, "Zr": 6.87}, "how_its_cells_were_made": "The learned potential PET-MAD-S 1.6 cooled 6 melts of about 100 atoms (starting temperature 3100 to 3500 K) at 67 to 77 K/ps, with its pressure corrected to DFT's, to 45% of their starting temperature, and then to 300 K in a few ps. VASP, in r²SCAN+rVV10 without spin, then relaxed each glass's atoms and volume at 0 K. Springs kept the hot anions from pairing. So fast a quench leaves more disorder than a real glass has, and the composition may really crystallise or unmix.", "cell": "Number 6 of 6. One cell's values scatter about the glass's.", "atoms_in_the_cell": {"Al": 18, "Hf": 7, "O": 65, "Si": 5, "Zr": 7}, "structure": {"method": "A learned potential's quench, last relaxed in r²SCAN+rVV10 by our DFT code.", "cubic_cell_side_angstrom": 10.55, "positions_angstrom": {"Al": [[4.84, 2.05, 1.26], [6.71, 8.4, 8.67], [9.19, 9.73, 9.39], [2.68, 1.08, 2.78], [3.89, 7.21, 10.35], [0.25, 4.15, 0.24], [0.12, 5.98, 2.28], [8.14, 5.17, 1.54], [5.21, 0.54, 7.78], [7.81, 0.54, 5.45], [7.42, 2.08, 2.43], [10.12, 2.79, 2.59], [8.85, 6.78, 4.67], [7.79, 2.08, 8.19], [2.11, 0.46, 7.42], [0.43, 1.67, 4.94], [7.86, 8.19, 1.54], [10.51, 1.64, 9.77]], "Hf": [[8.8, 3.83, 5.93], [5.07, 0.58, 4.5], [5.86, 10.11, 0.51], [5.1, 7.62, 2.56], [4.79, 6.41, 7.48], [3.23, 2.88, 5.93], [5.53, 4.18, 4.21]], "O": [[10.02, 3.09, 4.55], [4.62, 4.99, 6.08], [1.05, 7.42, 1.81], [3.03, 9.68, 8.32], [3.2, 7.89, 3.45], [7.36, 4.24, 4.84], [1.19, 6.51, 4.1], [10.53, 2.49, 0.78], [4.85, 6.04, 3.79], [4.64, 3.41, 0.02], [4.2, 0.72, 10.51], [0.2, 3.45, 9.04], [3.24, 4.09, 3.95], [1.46, 0.96, 9.06], [1.38, 1.85, 6.39], [5.91, 9.99, 8.96], [5.09, 2.55, 5.3], [5.28, 8.99, 4.51], [9.92, 8.01, 5.65], [4.56, 0.59, 2.51], [3.09, 2.45, 1.73], [1.93, 4.66, 10.48], [5.36, 7.38, 9.28], [6.58, 1.36, 0.99], [3.73, 1.12, 7.05], [8.45, 3.58, 2.3], [6.16, 0.33, 6.33], [9.27, 8.75, 2.33], [9.92, 0.24, 5.17], [3.56, 3.43, 8.12], [9.05, 1.22, 2.48], [8.12, 3.85, 8.07], [2.34, 8.12, 10.1], [9.12, 5.79, 6.15], [4.03, 6.14, 1.24], [3.1, 1.19, 4.51], [10.34, 10.4, 0.09], [7.13, 7.1, 4.63], [7.05, 6.63, 1.69], [2.03, 4.58, 6.3], [0.62, 6.26, 8.03], [3.21, 6.2, 8.8], [8.28, 8.95, 8.01], [7.47, 4.48, 0.01], [5.96, 2.13, 8.5], [3.22, 7.28, 6.49], [0.9, 9.19, 3.89], [5.77, 4.75, 8.57], [6.5, 9.1, 2.18], [7.76, 8.97, 10.44], [7.82, 6.44, 8.66], [8.29, 1.89, 6.51], [4.39, 8.66, 0.85], [0.91, 1.54, 3.23], [9.19, 6.0, 3.17], [6.98, 1.21, 3.99], [9.78, 5.52, 0.73], [8.92, 1.05, 9.04], [7.83, 9.38, 5.27], [1.3, 9.6, 6.51], [0.89, 4.34, 2.25], [5.71, 3.17, 2.51], [6.09, 7.92, 6.89], [1.97, 10.35, 1.74], [0.03, 8.66, 8.67]], "Si": [[7.37, 4.94, 9.07], [6.57, 8.43, 5.35], [4.92, 3.37, 9.01], [1.63, 7.85, 3.22], [0.18, 9.39, 5.37]], "Zr": [[3.03, 5.97, 4.9], [2.97, 4.4, 1.64], [1.94, 7.97, 8.12], [1.76, 4.6, 8.34], [9.42, 7.26, 7.63], [2.53, 10.16, 10.35], [10.37, 10.34, 2.11]]}}, "density": {"method": "The volume that VASP's r²SCAN+rVV10 gave after the learned potential's quench.", "known_error": "It was 4% from the measured density (root mean square) in 45 oxide glasses and dense films.", "g_per_cm3": 5.03}, "thermal_conductivity": {"method": "Calculated by the harmonic theory of Allen and Feldman, in r²SCAN+rVV10 without spin, by our plane-wave PAW DFT code. That relaxed the cell's atoms again at its volume, to 0.003 eV/Å, and found its force constants by perturbation theory, at 500 eV and Γ. They were interpolated to 4×4×4 wavevectors, with the long-ranged forces of the Born charges. A mode's diffusivity sums its couplings to the others by the heat flux, and we gave that sum's delta function a Gaussian's standard deviation of 1.3 meV, which is four spacings of the lower half of the modes. The modes have Bose–Einstein statistics, and the structure is frozen at every temperature. Anharmonicity, the long free paths of sound waves, any electrons' heat and a film's interfaces are left out.", "known_error": "It usually reads low, and it failed its check on films. For about 55 bulk oxide glasses at room temperature, it gave a median 0.8 of the measured value, and 0.65 to 1.1 for eight in ten. About a quarter of those were measured as diffusivities, which we multiplied by our own heat capacities. For 19 oxide and nitride films the median was 0.8 too, but that range was 0.5 to 1.6, and it predicted the changes between one laboratory's films no better than assuming none. In–Zn and In–Ga–Zn oxides read 0.45 to 0.75, and no oxide of Hf or Zr could be checked. Other temperatures are nearly unchecked, and the cold values can be much lower still, as Si₃N₄'s was at 100 K.", "at_300_k_w_per_m_k": 0.965, "along_x_y_and_z_at_300_k_w_per_m_k": [0.918, 1.02, 0.954], "by_temperature_w_per_m_k": {"100 K": 0.393, "150 K": 0.598, "200 K": 0.758, "250 K": 0.877, "300 K": 0.965, "400 K": 1.08, "500 K": 1.14, "600 K": 1.18}}, "dielectric_response": {"method": "Perturbation theory in r²SCAN+rVV10 by our DFT code, on a shifted 2×2×2 mesh, with the ions' part from the harmonic modes at Γ. One soft mode can dominate that part in a cell.", "known_error": "These weren't themselves checked against measurements. In 356 oxide cells both constants were a median 2% above those of a method in VASP, whose static constant erred by about 25% against measured oxides. That one was 1.6 to 1.8 times too high for five of nine films with much La or Zr, and only 0.4 to 0.6 of the four highest measured constants, those of Nb₂O₅, SrTa₂O₆, LaLuO₃ and a bismuth borate.", "electronic_dielectric_constant": 3.48, "static_dielectric_constant": 13.2, "mean_born_charges_e": {"Al": 2.95, "Hf": 4.67, "O": -2.09, "Si": 3.32, "Zr": 4.76}}, "run_times": ["r²SCAN+rVV10 relaxation, perturbation theory with a field and Allen–Feldman sums in our DFT code (102 atoms): 492 s on 16 vCPUs (AMD EPYC)."]}